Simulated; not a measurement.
{"formula": "Sc5Bi4Te", "space_group": "I4/m", "property": "relaxed structure and formation energy", "method": {"name": "r²SCAN+rVV10", "program": "our DFT code", "known_error": "On compounds with a large volume per atom in our tests, it missed measured formation enthalpies by 0.06 eV per atom and volumes by 1.7% on average. Its competing phases and elements may have used one too. Put on one zero, their energies agreed within 0.13 meV per atom in nine of ten, but about one magnetic run in fifty ended in another state."}, "notes": ["A learned potential took the relaxation's first steps, and DFT finished it. No distortion of lower symmetry was looked for, except any that an order of spins or orbitals brings, so the crystal may be unstable against one.", "The values with spin–orbit coupling rest on a further run, with no atom moved. All the others leave it out. In our tests on six compounds, our DFT code and VASP differed by 0.01 eV per atom on average in the coupling's effect on the formation energy.", "The hull is built from a list of measured and predicted phases of these elements, in the same method. Most of those were relaxed by a learned potential and then loosely by DFT, which in a few left the potential's cell as it was.", "In our tests the cohesive energies of 22 transition metals missed by 0.4 eV per atom on average, and a compound carries its elements' errors in proportion.", "Without spin–orbit coupling, which lowers free atoms of Tl, Pb, Bi and Po, the cohesive energy is too high.", "The states at the Fermi level are averaged over about 0.1 eV.", "A label such as Sc1 counts that element's sites, in the structure's order.", "The formation energy is relative to hcp Sc (ferromagnetic in r²SCAN+rVV10, unlike the real metal; the moments lower it by about 40 meV per atom), rhombohedral Bi and trigonal Te.", "Our list of phases has no other structure of this formula, so none was compared."], "structure": {"cell": {"a": 9.421, "c": 5.958}, "sites": [["Sc", "2a", 0, 0, 0], ["Sc", "8h", 0.1986, 0.3992, 0], ["Bi", "8h", 0.1, 0.7006, 0], ["Te", "2b", 0, 0, 0.5]], "relaxed_in": "r²SCAN+rVV10", "before_relaxation": {"source": "a calculated one from the Alexandria database", "space_group": "I4/m", "cell": {"a": 9.486, "c": 6.009}, "sites": [["Sc", "2a", 0, 0, 0], ["Sc", "8h", 0.2, 0.3993, 0], ["Bi", "8h", 0.0997, 0.7002, 0], ["Te", "2b", 0, 0, 0.5]]}}, "values": {"formation_energy_eV_per_atom": -0.962, "energy_above_hull_meV_per_atom": 8, "cohesive_energy_eV_per_atom": 4.34, "band_gap_eV": 0.0, "states_at_fermi_level_per_eV_per_atom": 0.29, "unenhanced_sommerfeld_coefficient_mJ_per_K2_per_mol_of_atoms": 0.68, "density_g_per_cm3": 7.46, "volume_Å3_per_atom": 26.44, "magnetic_order": "none", "formation_energy_with_spin_orbit_eV_per_atom": -0.944, "band_gap_with_spin_orbit_eV": 0.0, "states_at_fermi_level_with_spin_orbit_per_eV_per_atom": 0.31, "dimensions_of_bonding": 3, "is_polar": false, "nearest_neighbours_Å": {"Sc–Bi": 2.97, "Sc–Te": 2.98}, "neighbours": {"Sc1": "4 Bi at 2.97 Å and 2 Te at 2.98 Å", "Sc2": "5 Bi (2 at 2.97, 2 at 2.98 and 1 at 2.99 Å) and 1 Te at 2.99 Å", "Bi": "6 Sc (3 at 2.97, 2 at 2.98 and 1 at 2.99 Å) [octahedron]", "Te": "6 Sc (2 at 2.98 and 4 at 2.99 Å) [TeSc₆ octahedron]"}, "lowest_mixture_of_other_formulas": [{"formula": "ScBi", "space_group": "P6_3/mmc", "share_of_atoms": 0.6, "formation_energy_eV_per_atom": -0.864, "structure_is_from": "our own calculations"}, {"formula": "Sc2BiTe", "space_group": "Pbcm", "share_of_atoms": 0.4, "formation_energy_eV_per_atom": -1.129, "structure_is_from": "OQMD"}], "energy_above_that_mixture_meV_per_atom": 8}, "notes_on_the_results": {"notes": ["The relaxed crystal is itself among the listed phases, one from Alexandria.", "No lower state came from starting with parallel spins."]}, "run_times": {"relaxation_and_ground_state": ["The learned potential PET-MAD, first guess at the structure, which DFT may not use (10 atoms): 16 s on 4 vCPUs (Intel Xeon).", "Our DFT code, r²SCAN+rVV10 single point, 2 runs (10 atoms): 10 s (32 k-points, spin-polarised) and 10 s (160 k-points, light settings) on 4 vCPUs (AMD EPYC).", "Our DFT code, r²SCAN+rVV10 single point, 3 runs (10 atoms): from 5 s (160 k-points, spin-polarised, light settings) to 10 s (320 k-points) on 16 vCPUs (AMD EPYC), summing to 21 s.", "Our DFT code, r²SCAN+rVV10 relaxation (10 atoms, 160 k-points, 4 steps): 12 s on 16 vCPUs (AMD EPYC).", "Our DFT code, r²SCAN+rVV10 single point with band energies (10 atoms, 180 k-points, bands at 112 k-points): 10 s on 16 vCPUs (AMD EPYC).", "Our DFT code, r²SCAN+rVV10 single point with density of states (10 atoms, 81 k-points, 648-point k-mesh for the density of states): 7 s on 16 vCPUs (AMD EPYC).", "Our DFT code, r²SCAN+rVV10+SOC single point with density of states (10 atoms, 81 k-points, 648-point k-mesh for the density of states): 28 s on 16 vCPUs (AMD EPYC).", "Together these used 23 vCPU-minutes."]}}